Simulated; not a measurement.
{"formula": "Ag2TeSe2S", "space_group": "Cmc2_1", "property": "relaxed structure and formation energy", "method": {"name": "r²SCAN+rVV10", "program": "dft"}, "notes": ["A learned potential took the relaxation's first steps, and DFT finished it. No distortion of lower symmetry was looked for, except any that an order of spins or orbitals brings, so the crystal may be unstable against one.", "The values with spin–orbit coupling rest on a further run, with no atom moved. All the others leave it out.", "The hull is built from a list of measured and predicted phases of these elements, in the same method. Most of those were relaxed by a learned potential and then loosely by DFT, which in a few left the potential's cell as it was.", "In our tests the cohesive energies of 22 transition metals missed by 0.4 eV per atom on average, and a compound carries its elements' errors in proportion.", "r²SCAN+rVV10 puts Cu's and Ag's filled d levels too high, so such a compound's gap is typically 0.6 to 1.1 eV too narrow, and can close."], "values": {"formation_energy_eV_per_atom": -0.018, "energy_above_hull_meV_per_atom": 63, "cohesive_energy_eV_per_atom": 2.91, "band_gap_eV": 1.35, "gap_is_direct": false, "least_direct_gap_eV": 1.42, "density_g_per_cm3": 5.41, "volume_Å3_per_atom": 27.3, "magnetic_order": "none", "formation_energy_with_spin_orbit_eV_per_atom": -0.013, "band_gap_with_spin_orbit_eV": 1.3, "least_direct_gap_with_spin_orbit_eV": 1.33, "dimensions_of_bonding": 3, "is_polar": true, "nearest_neighbours_Å": {"Te–S": 2.4, "Ag–S": 2.49, "Te–Se": 2.52}, "neighbours": {"Ag": "1 S at 2.49 Å, 3 Se (1 at 2.64, 1 at 2.65 and 1 at 2.83 Å) and 1 Ag at 3.22 Å [AgSSe₃, with angles of 86 to 126°]", "Te": "1 S at 2.40 Å and 2 Se at 2.52 Å [TeSSe₂ trigonal pyramid]", "Se": "1 Te at 2.52 Å and 3 Ag (1 at 2.64, 1 at 2.65 and 1 at 2.83 Å)", "S": "1 Te at 2.40 Å and 2 Ag at 2.49 Å"}, "lowest_mixture_of_other_formulas": [{"formula": "AgSe2", "space_group": "Pa-3", "share_of_atoms": 0.333, "formation_energy_eV_per_atom": -0.088, "structure_is_by_analogy": true}, {"formula": "Ag2TeS3", "space_group": "Cc", "share_of_atoms": 0.333, "formation_energy_eV_per_atom": -0.085, "structure_is_from": "the Materials Project"}, {"formula": "Ag2Se", "space_group": "P2_12_12_1", "share_of_atoms": 0.167, "formation_energy_eV_per_atom": -0.125, "structure_is_from": "the Materials Project"}, {"formula": "Te2Se", "space_group": "C2", "share_of_atoms": 0.167, "formation_energy_eV_per_atom": -0.019, "structure_is_from": "our own calculations"}], "energy_above_that_mixture_meV_per_atom": 63}, "structure": {"cell": {"a": 11.324, "b": 8.804, "c": 6.571}, "sites": [["Ag", "8b", 0.1424, 0.1488, 0], ["Te", "4a", 0, 0.2918, 0.4685], ["Se", "8b", 0.1824, 0.1361, 0.3963], ["S", "4a", 0, 0.3232, 0.8306]], "relaxed_in": "r²SCAN+rVV10", "before_relaxation": {"source": "a calculated one from the Alexandria database", "space_group": "Cmc2_1", "cell": {"a": 11.892, "b": 8.676, "c": 6.811}, "sites": [["Ag", "8b", 0.155, 0.1525, 0], ["Te", "4a", 0, 0.2959, 0.4849], ["Se", "8b", 0.1768, 0.143, 0.3892], ["S", "4a", 0, 0.3056, 0.8377]]}}, "notes_on_the_results": {"notes": ["Through its 3 Se and 1 S, Ag shares corners with 7 Ag (Ag–S/Se–Ag 81 to 134°) and 4 Te. Through its 2 Se and 1 S, Te shares corners with 8 Ag.", "The formation energy is relative to fcc Ag, trigonal Te, trigonal Se and orthorhombic S₈.", "Another structure of this formula, one from OQMD in space group Cc, lies 60 meV per atom below the crystal. That structure has a formation energy of −0.078 eV per atom and 23.7 Å³ per atom, and is listed with 12 atoms in its primitive cell. On its own mesh of k-points, that structure's gap is 0.8 eV in r²SCAN+rVV10 (a full calculation, which looks between those k-points, may find it up to 1 eV narrower, or closed).", "No moments survive from a start with parallel spins.", "The band gap is indirect, from a point near k = (0, 0.56, 0) to a point near k = (1, 0.11, 0.31). The least direct gap lies at a point near k = (0, 0.67, 0). Here k is in the reciprocal axes of the conventional cell."], "on_the_method": {"known_error": "On compounds with a large volume per atom in our tests, it missed measured formation enthalpies by 0.06 eV per atom and volumes by 1.7% on average. Its competing phases and elements may have used any of our builds. Put on one zero, their energies agreed within 0.13 meV per atom in nine of ten, but about one magnetic run in fifty ended in another state."}}, "run_times": {"relaxation_and_ground_state": ["The learned potential PET-MAD, first guess at the structure, which DFT may not use (12 atoms): 11 s on 4 vCPUs (AMD EPYC).", "r²SCAN+rVV10 single point, 3 runs (12 atoms): from 12 s (3×3×3 k-mesh) to 34 s (144 k-points) on 4 vCPUs (AMD EPYC), summing to 68 s.", "r²SCAN+rVV10 relaxation (12 atoms, 32 k-points, 9 steps): 38 s on 4 vCPUs (AMD EPYC).", "r²SCAN+rVV10 single point with band energies (12 atoms, 36 k-points, bands at 57 k-points): 17 s on 16 vCPUs (AMD EPYC).", "r²SCAN+rVV10 single point with band energies, 2 runs (12 atoms, 36 k-points): 14 s (bands at 10 k-points) and 31 s (bands at 28 k-points) on 4 vCPUs (AMD EPYC).", "r²SCAN+rVV10+SOC single point with band energies (12 atoms, 3×3×3 k-mesh, bands at 15 k-points): 19 s on 16 vCPUs (AMD EPYC).", "Together these used 20 vCPU-minutes."]}}